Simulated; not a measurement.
{"formula": "Na3O(NO2)", "space_group": "I4cm", "property": "spin–orbit splittings at the band edges", "method": {"name": "r²SCAN with spin–orbit coupling", "program": "dft", "known_error": "In our tests on 11 semiconductors with no atom heavier than tellurium, r²SCAN's split-off energies were typically 5% under the measured ones (in Carrier and Wei, arXiv:cond-mat/0403409), while its gaps are usually too narrow, and its spin splittings have had only one test against measurement (Sakano et al., arXiv:1205.3005)."}, "notes": ["The bands, and so the gap, were made self-consistent with spin–orbit coupling, with no atom moved.", "Coordinates of k are in the reciprocal axes of the conventional cell.", "The remaining notes are on the crystal's structure and ground state.", "The gap in r²SCAN is typically 20 to 30% too narrow, by our tests."], "values": {"r²SCAN_gap_without_the_coupling_eV": 1.25, "r²SCAN_gap_with_the_coupling_eV": 1.25, "valence_top_at": "near k = (0.49, 0.49, 0.02)", "conduction_bottom_at": "near k = (0.54, 0.01, 0)", "valence_spin_splitting_meV": 0, "valence_spin_splitting_coefficient_α_eV_Å": "under 0.05", "conduction_spin_splitting_meV": 1}, "structure": {"cell": {"a": 6.323, "c": 9.068}, "sites": [["Na", "4a", 0, 0, 0], ["Na", "8c", 0.2035, 0.7035, 0.2424], ["N", "4b", 0.5, 0, 0.4534], ["O", "4a", 0, 0, 0.2523], ["O", "8c", 0.1188, 0.6188, 0.5288]], "relaxed_in": "r²SCAN", "starting_structure": "a guess, made by putting other elements into another crystal's structure, and relaxing or resizing it with learned potentials"}, "ground_state": {"method": "r²SCAN", "program": "dft", "energy_above_hull_meV_per_atom": 30, "magnetic_order": "none"}, "notes_on_the_results": {"notes": ["Without the coupling, neither edge is a threefold level that lies clear of the other bands, so no split-off energy is given.", "Spins at the valence edge: the band's two branches lie within 1 meV of each other. Near the zone-boundary point k = (0.5, 0.5, 0) they have no splitting that is linear in k, or one with a coefficient under 0.05 eV Å. The fit gives about 0.008, which is too small to be resolved here.", "Spins at the conduction edge: the band's two branches lie within 1 meV of each other. The edge is a valley away from the k-points at which time reversal makes them meet, so it has no linear coefficient."]}, "run_times": {"this_property": ["r²SCAN+SOC single point with band energies (14 atoms, 75 k-points, with a search for the band edges over many further k-points): 43 s on 16 vCPUs (Intel Xeon)."]}}